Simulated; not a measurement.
{"material": "amorphous SiO₂/largely crystalline HfO₂ with an oxide layer of 75% Ca and 25% Ra", "family": "dipole layers between amorphous silica and largely crystalline hafnia", "design": {"dopant": "Ca", "codopant": "Ra", "share": 25}, "added_cations_1e14_per_cm2": {"Ca": 5.44, "Ra": 1.81}, "method": "Learned potentials made this structure. NEP89 quenched the two films, and PET-MAD relaxed them, and then, with every mass set to 25 u, melted the middle of the stack at 5000 K, held it at 3200 K for 4.5 ps, cooled it to 1400 K in 9 ps and then to 100 K, and relaxed it. r²SCAN at 500 eV (PAW, Γ point, dipole correction) then relaxed it for up to 12 steps, towards 0.12 eV/Å. Atoms tagged 0 stayed where the potentials put them, and those tagged 2 moved as one body. The undoped stacks' and crystalline oxides' values were calculated beforehand in the DFT code, with the same PAW files. A threshold shift is the vacuum step of a blank, which is the same stack with a layer of HfO₂, less this stack's.", "check_against_measurements": "This method missed its check: for six elements, differences between mean shifts were 0.32 V off, where 0.25 was allowed and predicting no change gives 0.44. That supports a large change's direction, and not its size. The other quantities are unchecked. No measured shift was compared for Ca. No measured shift was compared for Ra.", "limits": "There is no silicon channel, gate metal or fixed charge, and the layer was put at the interface by hand. The potentials have no explicit long-range electrostatics. PET-MAD's energies favour large dipoles more than r²SCAN's do, so it probably exaggerates differences between layers. The slab's free faces can set its gap. The melt's height is fixed by an assumed volume for each oxide, which the added thickness mostly repeats.", "note": "This is one small glass. Its step scatters from glass to glass by 0.6 to 1.2 V, depending on the layer, so only the mean of many is a prediction. A state's shares are as the DFT code divides it among the atoms, and another division would give other shares.", "zero_of_the_shifts": "The blank only adds HfO₂ to HfO₂, which should shift nothing, yet its vacuum step lies 0.26 ± 0.05 V from that of the stack with no layer, for an unknown cause. So the zero of these shifts is unsure by about that much, and those from the blank were mostly more negative than the measured ones.", "threshold_shift_of_all_cells_V": {"mean": -1.107, "standard_error": 0.083, "cells": 127, "mean_from_the_stack_with_no_layer": -0.846}, "r2SCAN": {"vacuum_step_hafnia_less_silica_eV": -1.031, "slab_gap_eV": 4.276, "highest_filled_state_shares": {"O": 0.95, "Si": 0.04, "Hf": 0.0, "Ra": 0.0, "Ca": 0.01}, "lowest_empty_state_shares": {"O": 0.41, "Si": 0.0, "Hf": 0.56, "Ra": 0.0, "Ca": 0.03}, "threshold_shift_V": -0.431, "largest_force_left_eV_per_angstrom": 0.087, "dopants": {"Ca": {"effective_coordination_number": 4.73, "oxygen_bond_angstrom": 2.341, "share_of_its_oxygens_on_Si": 0.42, "share_of_its_oxygens_on_Hf": 0.62}, "Ra": {"effective_coordination_number": 7.11, "oxygen_bond_angstrom": 2.901, "share_of_its_oxygens_on_Si": 0.33, "share_of_its_oxygens_on_Hf": 0.73}}, "Si_O_Si_bridges": 44, "oxygens_on_one_Si": 8, "O_O_bonds": 0}, "structure_from_the_learned_potentials": {"cell_angstrom": [10.5, 10.5, 29.0], "elements": "O Si O O O O O O O O O O O Si Si Si O O Si Si O O O O Si Si O Si Si O Si O Si O O O O Si O Si Si O O O Si O O O O O Si O O O O O O O Si O Si O Si O O Si Si Si Si O O O Hf O O Hf Hf O O O O O O O O O O O O Hf O O O Hf O Hf O O O O O O Hf O Hf O O Hf Hf Hf O O Hf O O O Hf Hf O O O O Hf O Hf Hf O Hf O Hf O Hf O O Hf Hf O O O Hf O O O Hf Ra O Ca O O O O Ra Ca O O O Ca Ca Ca Ca", "tags": "0110011100010000110011011111000110010011100000101001011000011110001100111112112222211121222111121121222111221121222211221121212211222112221112121111111111111111", "positions_angstrom": [[9.02, 7.674, 6.163], [7.972, 4.928, 13.66], [3.879, 7.962, 10.486], [6.569, 7.898, 8.773], [5.704, 0.952, 7.814], [3.788, 8.155, 13.157], [6.961, 5.946, 12.88], [2.582, 1.532, 10.029], [7.184, 9.766, 6.225], [5.627, 4.313, 5.597], [6.888, 3.154, 7.482], [1.616, 0.569, 12.322], [9.786, 10.264, 6.122], [10.114, 6.482, 6.501], [3.222, 9.884, 6.443], [6.782, 3.162, 5.853], [8.936, 5.78, 14.617], [1.905, 6.288, 13.449], [4.653, 4.762, 6.862], [9.652, 3.538, 6.137], [5.691, 5.962, 10.492], [1.428, 7.248, 10.996], [3.261, 10.345, 7.995], [5.563, 2.521, 9.894], [5.732, 5.376, 11.975], [2.361, 7.89, 9.849], [1.762, 9.451, 9.828], [0.764, 6.96, 12.463], [9.175, 4.836, 8.759], [6.327, 1.685, 5.363], [5.993, 0.391, 6.291], [7.177, 10.198, 10.159], [4.432, 8.797, 11.794], [0.166, 2.249, 5.996], [3.303, 5.57, 6.438], [8.68, 3.864, 12.628], [5.41, 5.811, 7.828], [2.508, 6.942, 6.855], [6.325, 1.23, 12.126], [5.396, 2.394, 11.497], [7.803, 8.791, 9.509], [2.224, 7.022, 8.448], [3.272, 8.268, 6.363], [9.987, 6.098, 8.093], [8.67, 9.215, 6.653], [1.891, 0.118, 5.822], [8.698, 8.196, 10.663], [4.352, 3.371, 7.699], [8.352, 10.359, 12.709], [10.084, 5.055, 5.691], [0.534, 0.724, 6.525], [0.737, 3.446, 12.324], [1.067, 7.062, 6.144], [10.132, 5.867, 12.188], [5.938, 3.781, 12.088], [8.748, 9.251, 8.275], [8.274, 3.358, 5.282], [9.363, 3.619, 7.721], [5.638, 2.512, 8.288], [3.864, 2.23, 12.08], [7.024, 10.271, 11.774], [4.354, 5.632, 12.775], [10.063, 4.306, 11.755], [4.597, 10.316, 5.723], [0.81, 0.624, 8.155], [6.348, 6.304, 9.028], [2.917, 0.998, 11.539], [3.479, 6.637, 13.699], [2.168, 0.381, 9.044], [7.698, 5.417, 9.023], [6.02, 8.989, 12.148], [9.756, 4.272, 10.164], [10.305, 7.401, 18.362], [0.17, 8.775, 19.997], [7.03, 9.135, 20.041], [1.906, 0.908, 23.286], [1.877, 9.837, 18.917], [8.269, 6.07, 18.643], [3.655, 7.306, 23.718], [3.655, 10.113, 23.658], [7.154, 10.115, 23.666], [7.157, 2.057, 23.716], [3.656, 4.864, 23.663], [5.727, 1.37, 18.759], [7.203, 3.727, 20.022], [6.96, 6.901, 16.527], [8.896, 4.91, 21.71], [3.762, 6.383, 15.257], [8.904, 7.632, 21.902], [8.905, 0.91, 23.288], [5.404, 10.158, 21.704], [4.13, 3.632, 17.683], [1.821, 7.789, 18.096], [5.132, 10.156, 19.575], [8.615, 8.638, 18.192], [1.906, 6.158, 23.29], [3.26, 0.9, 19.396], [9.95, 6.529, 16.636], [8.895, 10.159, 21.704], [8.575, 1.311, 18.625], [7.154, 4.866, 23.672], [5.405, 4.91, 21.709], [5.407, 0.909, 23.29], [5.48, 1.733, 16.103], [5.343, 4.264, 19.212], [3.534, 8.862, 20.003], [3.655, 2.054, 23.716], [0.156, 3.495, 22.19], [10.127, 1.543, 17.098], [1.876, 2.374, 19.639], [1.903, 4.906, 21.708], [9.341, 3.737, 17.537], [3.658, 8.744, 22.187], [1.906, 2.38, 21.898], [5.406, 7.631, 21.905], [1.903, 10.155, 21.703], [8.182, 5.306, 16.552], [9.1, 4.45, 19.523], [0.153, 10.114, 23.656], [0.156, 7.306, 23.716], [2.947, 10.289, 17.139], [0.566, 0.798, 19.662], [0.156, 8.743, 22.186], [0.256, 5.824, 19.409], [7.156, 3.5, 22.193], [9.137, 10.139, 19.511], [7.157, 7.308, 23.718], [3.656, 3.495, 22.19], [0.184, 3.376, 20.13], [6.989, 2.013, 17.368], [0.157, 2.055, 23.715], [8.904, 6.16, 23.293], [5.408, 2.382, 21.904], [5.273, 6.208, 18.962], [6.784, 7.575, 18.446], [5.407, 6.159, 23.294], [8.906, 2.383, 21.902], [0.154, 4.864, 23.661], [5.461, 8.996, 17.94], [3.65, 1.758, 16.963], [3.513, 3.709, 20.109], [1.906, 7.629, 21.9], [3.11, 2.753, 15.352], [7.155, 8.749, 22.19], [1.225, 4.724, 15.951], [3.974, 10.291, 11.46], [10.278, 9.631, 11.409], [0.11, 10.122, 17.538], [6.658, 4.037, 17.409], [10.48, 2.159, 15.234], [7.271, 4.014, 14.831], [8.743, 8.569, 14.921], [1.656, 2.179, 13.802], [0.179, 8.276, 13.135], [1.536, 2.413, 17.657], [8.278, 1.103, 16.101], [8.445, 1.913, 14.025], [3.718, 8.212, 16.747], [5.039, 4.119, 15.577], [2.47, 6.31, 19.92]]}, "structure_after_r2SCAN": {"cell_angstrom": [10.5, 10.5, 29.0], "elements": "O Si O O O O O O O O O O O Si Si Si O O Si Si O O O O Si Si O Si Si O Si O Si O O O O Si O Si Si O O O Si O O O O O Si O O O O O O O Si O Si O Si O O Si Si Si Si O O O Hf O O Hf Hf O O O O O O O O O O O O Hf O O O Hf O Hf O O O O O O Hf O Hf O O Hf Hf Hf O O Hf O O O Hf Hf O O O O Hf O Hf Hf O Hf O Hf O Hf O O Hf Hf O O O Hf O O O Hf Ra O Ca O O O O Ra Ca O O O Ca Ca Ca Ca", "tags": "0110011100010000110011011111000110010011100000101001011000011110001100111112112222211121222111121121222111221121222211221121212211222112221112121111111111111111", "positions_angstrom": [[9.02, 7.674, 6.163], [7.982, 5.081, 13.612], [3.877, 8.02, 10.45], [6.569, 7.898, 8.773], [5.704, 0.952, 7.814], [3.701, 8.298, 13.094], [7.005, 6.052, 12.747], [2.53, 1.573, 10.0], [7.184, 9.766, 6.225], [5.627, 4.313, 5.597], [6.888, 3.154, 7.482], [1.603, 0.624, 12.32], [9.786, 10.264, 6.122], [10.114, 6.482, 6.501], [3.222, 9.884, 6.443], [6.782, 3.162, 5.853], [8.934, 5.946, 14.562], [1.893, 6.345, 13.405], [4.653, 4.762, 6.862], [9.652, 3.538, 6.137], [5.63, 5.972, 10.457], [1.432, 7.235, 10.958], [3.261, 10.345, 7.995], [5.561, 2.556, 9.89], [5.722, 5.458, 11.964], [2.355, 7.904, 9.837], [1.749, 9.46, 9.818], [0.744, 7.007, 12.42], [9.175, 4.836, 8.759], [6.327, 1.685, 5.363], [5.993, 0.391, 6.291], [7.176, 10.231, 10.13], [4.395, 8.898, 11.739], [0.166, 2.249, 5.996], [3.303, 5.57, 6.438], [8.675, 3.946, 12.636], [5.41, 5.811, 7.828], [2.508, 6.942, 6.855], [6.3, 1.3, 12.109], [5.363, 2.466, 11.49], [7.789, 8.806, 9.504], [2.224, 7.022, 8.448], [3.272, 8.268, 6.363], [9.987, 6.098, 8.093], [8.67, 9.215, 6.653], [1.891, 0.118, 5.822], [8.68, 8.208, 10.654], [4.352, 3.371, 7.699], [8.324, 10.442, 12.66], [10.084, 5.055, 5.691], [0.534, 0.724, 6.525], [0.738, 3.452, 12.222], [1.067, 7.062, 6.144], [10.13, 5.898, 12.147], [5.882, 3.855, 12.096], [8.748, 9.251, 8.275], [8.274, 3.358, 5.282], [9.363, 3.619, 7.721], [5.638, 2.512, 8.288], [3.83, 2.306, 12.052], [6.997, 10.337, 11.741], [4.399, 5.778, 12.843], [10.054, 4.339, 11.736], [4.597, 10.316, 5.723], [0.81, 0.624, 8.155], [6.348, 6.304, 9.028], [2.88, 1.079, 11.522], [3.435, 6.793, 13.677], [2.168, 0.381, 9.044], [7.698, 5.417, 9.023], [5.975, 9.076, 12.108], [9.725, 4.261, 10.154], [10.133, 7.695, 18.313], [0.006, 9.11, 19.921], [6.871, 9.468, 19.953], [1.742, 1.268, 23.204], [1.707, 10.157, 18.824], [8.124, 6.402, 18.588], [3.491, 7.667, 23.636], [3.491, 10.474, 23.576], [6.99, 10.476, 23.584], [6.993, 2.417, 23.634], [3.492, 5.224, 23.582], [5.558, 1.707, 18.688], [7.032, 4.064, 19.942], [6.866, 7.21, 16.422], [8.731, 5.271, 21.628], [3.677, 6.62, 15.252], [8.74, 7.992, 21.82], [8.74, 1.27, 23.206], [5.24, 10.519, 21.623], [3.952, 3.978, 17.574], [1.655, 8.101, 18.032], [4.982, 10.477, 19.484], [8.46, 8.955, 18.098], [1.742, 6.519, 23.208], [3.1, 1.23, 19.276], [9.816, 6.834, 16.593], [8.73, 10.52, 21.622], [8.418, 1.631, 18.569], [6.989, 5.227, 23.59], [5.24, 5.271, 21.627], [5.242, 1.269, 23.208], [5.334, 2.041, 16.051], [5.174, 4.601, 19.098], [3.379, 9.2, 19.921], [3.491, 2.415, 23.634], [-0.008, 3.855, 22.108], [9.974, 1.862, 17.037], [1.706, 2.69, 19.578], [1.739, 5.266, 21.626], [9.165, 4.036, 17.472], [3.493, 9.105, 22.105], [1.742, 2.74, 21.817], [5.242, 7.992, 21.823], [1.739, 10.515, 21.621], [8.071, 5.594, 16.464], [8.934, 4.769, 19.452], [-0.011, 10.474, 23.574], [-0.008, 7.667, 23.634], [2.776, 10.585, 17.047], [0.41, 1.12, 19.594], [-0.008, 9.104, 22.104], [0.108, 6.131, 19.362], [6.991, 3.86, 22.111], [8.963, 10.453, 19.426], [6.993, 7.668, 23.637], [3.492, 3.856, 22.108], [0.017, 3.697, 20.052], [6.847, 2.34, 17.303], [-0.007, 2.416, 23.633], [8.74, 6.521, 23.211], [5.244, 2.742, 21.822], [5.116, 6.541, 18.842], [6.642, 7.896, 18.316], [5.242, 6.52, 23.212], [8.742, 2.744, 21.82], [-0.01, 5.225, 23.579], [5.303, 9.324, 17.846], [3.504, 2.059, 16.918], [3.351, 4.049, 20.019], [1.741, 7.989, 21.819], [2.976, 3.001, 15.28], [6.991, 9.109, 22.108], [1.191, 5.012, 15.968], [3.951, 10.386, 11.375], [10.231, 9.689, 11.399], [-0.046, 10.449, 17.476], [6.487, 4.369, 17.334], [10.324, 2.368, 15.156], [7.188, 4.249, 14.787], [8.779, 8.82, 14.964], [1.538, 2.25, 13.809], [0.178, 8.336, 13.069], [1.381, 2.738, 17.595], [8.116, 1.387, 16.063], [8.294, 2.035, 13.967], [3.552, 8.494, 16.697], [4.904, 4.377, 15.476], [2.32, 6.661, 19.855]]}, "run_times": ["melt and quench of 2 cells with the learned potential PET-MAD, 64 runs (160 atoms): 3,443 to 6,582 s each on 4 vCPUs (AMD EPYC, Intel Xeon).", "r²SCAN relaxation, 127 runs (160 atoms): 231 to 2,718 s each on 16 vCPUs (AMD EPYC, Intel Xeon).", "HSE06 single point, 4 runs (160 atoms): 812 to 946 s each on 16 vCPUs (Intel Xeon)."]}